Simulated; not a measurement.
{"formula": "Zr3Rh4In", "space_group": "Pmma", "property": "orbital make-up of the electronic states", "method": {"name": "r²SCAN, with Löwdin's projections of the states", "program": "our DFT code", "known_error": "In our tests on 61 crystals, our DFT code and VASP agreed within 0.05 eV on a centre and 1 point on a share nine times in ten, but another choice of orbitals often changes a share by 10 to 60% of itself, and typically moves a centre by 0.1 eV, or by 0.3 for an early metal's d and 0.7 for a metal's p."}, "notes": ["Our DFT code projects the states on free atoms' orbitals, made orthogonal by Löwdin's method, and our own script averages over energy, so counts and shares are approximate.", "A shell's centre is the mean energy of the middle 80% of its filled states, over all its element's atoms, and its marks are the means around their 10% and 90% points. Its count includes its share of the bonds, so a formally empty shell has one too.", "Energies are from the Fermi level, and states are counted down to −12 eV, or −17 for Zr 4d, In 5s and In 5p. A shell may have gaps between its marks, so its centre is a mean and needn't be a level. Weight in a distant band can pull a mark far out, and the centre too.", "Densities of states are of both spins, and are converged to about 5%, except beside narrow peaks and in dips. Those at the Fermi level are averaged over about 0.1 eV, so beside a steep edge they take in its tail.", "The rest of the states lies in shells that aren't named, such as most elements' outer s, or in no orbital, as between the atoms. Most metals' empty p shells aren't projected on, so their neighbours' counts and shares take in part of that weight.", "These states are calculated without spin–orbit coupling, which would split In 5p."], "structure": {"cell": {"a": 9.373, "b": 6.298, "c": 4.707}, "sites": [["Zr", "2a", 0, 0, 0], ["Zr", "2e", 0.25, 0, 0.4831], ["Zr", "2f", 0.25, 0.5, 0.4729], ["Rh", "4h", 0, 0.2421, 0.5], ["Rh", "4k", 0.25, 0.2442, 0.9656], ["In", "2b", 0, 0.5, 0]], "relaxed_in": "r²SCAN", "starting_structure": "a calculated one from the Alexandria database"}, "values": {"filled_shells": {"Zr 4d": {"electrons_per_atom": 2.8, "centre_eV": -3.15, "lower_mark_eV": -4.8, "upper_mark_eV": -0.7}, "Rh 4d": {"electrons_per_atom": 8.3, "centre_eV": -3.08, "lower_mark_eV": -4.5, "upper_mark_eV": -1.5}, "In 5s": {"electrons_per_atom": 1.1, "centre_eV": -6.83, "lower_mark_eV": -8.0, "upper_mark_eV": -2.3}, "In 5p": {"electrons_per_atom": 2.3, "centre_eV": -3.48, "lower_mark_eV": -5.3, "upper_mark_eV": -0.7}}, "states_at_the_fermi_level_per_eV_per_atom": 0.67, "mean_states_per_eV_per_atom_in_ranges_from_the_fermi_level": {"−1.5 to 0 eV": 0.45, "−0.3 to 0 eV": 0.66, "0 to 0.3 eV": 0.67, "0 to 1.5 eV": 0.97}, "shares_at_the_fermi_level_percent": {"Rh 4d": 43, "Zr 4d": 38, "In 5p": 6, "In 5s": 1, "the rest": 12}, "states_at_the_fermi_level_per_eV_per_atom_of_its_element": {"Zr 4d": 0.68, "Rh 4d": 0.57, "In 5s": 0.043, "In 5p": 0.31}}, "ground_state": {"method": "r²SCAN", "program": "our DFT code", "energy_above_hull_meV_per_atom": 56, "magnetic_order": "none"}, "notes_on_the_results": {"notes": ["Within 1.5 eV of the Fermi level the density of states, per eV and atom and averaged over about 0.1 eV, is highest (1.18) at +0.70 eV. Within 1.5 eV of the Fermi level it is lowest (0.26) at −0.80 eV."]}, "run_times": {"this_property": ["Our DFT code, r²SCAN single point with density of states (16 atoms, 192 k-points, 1,078-point k-mesh for the density of states): 35 s on 16 vCPUs (AMD EPYC)."]}}